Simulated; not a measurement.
{"formula": "CaYPt10", "space_group": "Pmmm", "property": "Bader charges", "method": {"name": "r²SCAN, with Bader's analysis of the density", "program": "our DFT code", "known_error": "In our tests on over 100 crystals, our DFT code's and VASP's mean charges of an element differed by 0.01 e in the median, and by about 0.3 e at most, in perchlorates, where our DFT code's match a calculation with all the electrons."}, "notes": ["Sites are numbered by element in the order of the structure's list, and are given only where an element's atoms differ by 0.05 e or more.", "A Bader charge is not an oxidation state: in a salt it's usually smaller, and in an alloy it also counts how the atoms share the space.", "Our own script averages the atoms' charges, and gives any maximum of the density on a bond between two like atoms of a non-metal or metalloid to those atoms.", "Electrons between the atoms, as in an electride, count as an atom's unless the density has a maximum there.", "The values leave out spin–orbit coupling."], "structure": {"cell": {"a": 4.415, "b": 5.328, "c": 9.227}, "sites": [["Ca", "1a", 0, 0, 0], ["Y", "1g", 0, 0.5, 0.5], ["Pt", "1d", 0.5, 0, 0.5], ["Pt", "1f", 0.5, 0.5, 0], ["Pt", "2q", 0, 0, 0.3349], ["Pt", "2r", 0, 0.5, 0.1688], ["Pt", "4v", 0.5, 0.2515, 0.2522]], "relaxed_in": "r²SCAN", "starting_structure": "a calculated one from the Alexandria database"}, "values": {"mean_charges_e": {"Ca": 1.51, "Y": 1.98, "Pt": -0.35}, "charges_of_unlike_sites_e": {"Pt1": -0.32, "Pt2": -0.3, "Pt3": -0.42, "Pt4": -0.4, "Pt5": -0.31}, "mean_basin_volumes_Å3": {"Ca": 13.2, "Y": 15.0, "Pt": 18.9}}, "ground_state": {"method": "r²SCAN", "program": "our DFT code", "energy_above_hull_meV_per_atom": 0, "magnetic_order": "none"}, "run_times": {"this_property": ["Our DFT code, r²SCAN single point with Bader charges (12 atoms, 392 k-points): 41 s on 4 vCPUs (AMD EPYC)."]}}